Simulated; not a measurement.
{"formula": "Mg2Pd8Si", "space_group": "Immm", "property": "band gap", "method": {"name": "HSE06, without phonons or spin–orbit coupling", "program": "dft", "known_error": "In our tests HSE06 closed several narrow gaps, of up to 0.3 eV, and an optical one of 0.75 eV. A zero can also be false where the real crystal has a lower symmetry."}, "values": {"band_gap_eV": 0.0}, "structure": {"cell": {"a": 4.44, "b": 5.694, "c": 13.321}, "sites": [["Mg", "4i", 0, 0, 0.1902], ["Pd", "4g", 0, 0.2487, 0], ["Pd", "4j", 0.5, 0, 0.318], ["Pd", "8l", 0, 0.2605, 0.3661], ["Si", "2c", 0.5, 0.5, 0]], "relaxed_in": "r²SCAN", "starting_structure": "a calculated one from the Alexandria database"}, "ground_state": {"method": "r²SCAN", "program": "dft", "energy_above_hull_meV_per_atom": 48, "band_gap_eV": 0.0, "magnetic_order": "none"}, "run_times": {"this_property": ["HSE06 single point with band energies (11 atoms, 135 k-points, bands at 12 k-points): 40 s on 16 vCPUs (AMD EPYC)."]}}